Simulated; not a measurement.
{"formula": "AmSiF7", "space_group": "P2_1", "property": "refractive index and optical absorption", "method": {"name": "r²SCAN by independent particles, moved to HSE06's gap, without excitons, local fields, phonons or spin–orbit coupling", "program": "dft", "known_error": "We have no test on magnets, and in our tests on 54 other crystals with direct gaps over 1.2 eV, it missed the refractive index measured below the gap by 3% on average."}, "notes": ["Spin–orbit coupling, which is left out, splits a partly filled f shell, and may change the gap and this spectrum markedly.", "The onsets share the error of HSE06's gap. We have no test on such magnets, and in our tests on four magnetic dioxides of actinides HSE06 missed the measured gap by 0.3 eV on average.", "The remaining notes are on the crystal's structure and ground state.", "Nearly all the compounds of Am from which the hull is built are copies of like elements' compounds, so a missing competing phase is likelier than usual.", "A partly filled 5f shell has several states in r²SCAN, and a calculation can end in one that is up to 0.1 eV per atom above the lowest, with another gap and another ranking of the magnetic orders. In our tests against measurement, r²SCAN bound trivalent americium too weakly, by about 0.8 eV for each Am atom, and tetravalent by 0.4. So it can make americium divalent where it really isn't.", "The ground state's moments on americium are the spins alone, without the orbital moments that spin–orbit coupling brings. In trivalent americium, the usual kind, the orbital moment cancels the spin, so americium may really have no moment.", "r²SCAN puts the filled 5f levels of americium too high and the empty ones too low, so the real gap may be much wider than r²SCAN's, as it was by 1.5 to 2 eV in our tests of three dioxides.", "The ground state's two gaps alone don't show whether spin–orbit coupling has inverted the bands.", "With spin–orbit coupling a gap in r²SCAN is usually too narrow, unless the bands are inverted, so it needn't be nearer the real one than the gap without.", "r²SCAN can choose the wrong magnetic order, or give one to a crystal that really has none."], "caution": "Some of these results are doubtful; see the notes after them.", "structure": {"cell": {"a": 6.046, "b": 5.108, "c": 7.857, "beta": 101.75}, "sites": [["Am", "2a", 0.1633, 0, 0.1884], ["Si", "2a", 0.3067, 0.0153, 0.7188], ["F", "2a", 0.1069, 0.7827, 0.7146], ["F", "2a", 0.1041, 0.588, 0.0543], ["F", "2a", 0.1039, 0.2492, 0.6948], ["F", "2a", 0.2713, -0.0011, 0.5002], ["F", "2a", 0.3428, 0.0353, 0.938], ["F", "2a", 0.4976, 0.751, 0.2773], ["F", "2a", 0.4881, 0.2871, 0.2615]], "relaxed_in": "r²SCAN", "starting_structure": "a guess, made by putting other elements into another crystal's structure, with its cell estimated from like compounds, by learned potentials and a fit to DFT's volumes"}, "values": {"refractive_index_at_long_wavelengths": 1.47, "electronic_permittivity": 2.16, "refractive_index_at_589_nm": 1.48, "refractive_index_at_589_nm_by_polarisation": {"at 30° from a": 1.47, "along b": 1.48, "at 41° from c": 1.49}, "birefringence_at_long_wavelengths": 0.019, "birefringence_at_589_nm": 0.022, "abbe_number": 65, "onset_of_direct_absorption_at_1_per_μm_eV": 3.71, "onset_above_band_gap_eV": 0.0, "onset_of_direct_absorption_at_10_per_μm_eV": 8.52, "direct_absorption_at_589_nm_per_μm": 0, "efficiency_of_an_ideal_solar_cell_0.5_μm_thick_by_direct_absorption_percent": 0.5}, "ground_state": {"method": "r²SCAN", "program": "dft", "energy_above_hull_meV_per_atom": 0, "magnetic_order": "ferromagnetic", "kind_of_order_is_decided_in_this_method": false}, "notes_on_the_results": {"notes": ["Every transition is moved up by 2.92 eV, which makes the least direct gap 3.71 eV, as in HSE06. That is also its band gap.", "The transition across r²SCAN's least direct gap, at Γ, is forbidden or nearly so: its Kane energy 2|p|²/m is under 0.01 eV. No transition at that point up to 3.0 eV higher has a mean Kane energy of 1 eV.", "The polarisations' onsets lie close together: their spread, from where one reaches 1 per μm to where all do, is 0.02 eV.", "Up to 11 eV, the mean ε₂, smoothed by 0.1 eV, has peaks of 0.29 at 3.8 eV, 0.20 at 7.3 eV and 0.72 at 8.7 eV.", "The shift exceeds the gap that it corrects, so the strength of the absorption near the edge is uncertain. Where that absorption is strong, the index is uncertain too, even at long wavelengths. In a magnet one shift for all transitions is crude, and those within an ion's own shell, which colour many such crystals, are missing. With Am, spin–orbit coupling could lower the edge by anything from almost nothing to about 1.2 eV, and no value from this spectrum is corrected for that. If p, d or f levels of Am form a band edge, spin–orbit coupling mixes them, which can brighten a weak or forbidden transition, though not one that parity forbids. r²SCAN misplaces the f levels of Am, so the transitions from or to them are unreliable.", "The remaining notes are on the crystal's structure and ground state.", "The magnetic order is undecided, since the lowest states are too close to rank with confidence."]}, "run_times": {"this_property": ["HSE06 single point with band energies, 2 runs (18 atoms, 36 k-points, bands at 6 k-points, spin-polarised): 8.2 to 10 min each on 16 vCPUs (Intel Xeon).", "PBEsol+U single point, 2 runs (18 atoms, 12 k-points, spin-polarised): 28 to 49 s each on 4 vCPUs (Intel Xeon).", "PBEsol+U search for the lowest filling of the orbitals (18 atoms, 12 k-points, spin-polarised, light settings): 2.1 min on 4 vCPUs (Intel Xeon).", "r²SCAN single point with independent-particle optics, 2 runs (18 atoms, 200 k-points, spin-polarised): 3.5 min (1 k-point for the optics, 48 empty bands) and 22 min (77 empty bands, k·p interpolation between the k-points) on 16 vCPUs (Intel Xeon).", "Together these used 12 vCPU-hours."]}}